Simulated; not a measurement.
{"formula": "NbVAu", "space_group": "P-1", "property": "plasma frequency and Fermi velocity", "method": {"name": "r²SCAN", "program": "The DFT code and BoltzTraP2 26.3.1", "known_error": "In our tests on 28 metals, its plasma frequencies missed the measured ones by 13% in the median and were mostly too high, most of all in the magnets Fe and FeSn, at 1.7 and 2.6 times the measured."}, "notes": ["BoltzTraP2 interpolated the bands from 12718 irreducible k-points. The sums over the Fermi surface are at 300 K, without spin–orbit coupling. The plasma frequency is Drude's, unscreened. All electrons are taken to have one mean free path λ, which isn't calculated. Correlations that make electrons heavier are left out.", "These are the figures of the magnetic order that is given, and can change much with that order."], "caution": "The crystal's structure or ground state is in some doubt; see the notes after the results.", "structure": {"cell": {"a": 2.732, "b": 5.546, "c": 6.861, "alpha": 98.37, "beta": 99.89, "gamma": 102.46}, "sites": [["Nb", "2i", 0.1806, 0.0903, 0.3344], ["V", "2i", 0.1524, 0.5845, 0.3468], ["Au", "2i", 0.4519, 0.7426, 0.0082]], "relaxed_in": "r²SCAN", "starting_structure": "a calculated one from the Alexandria database"}, "values": {"plasma_frequency_eV": 3.16, "rms_fermi_velocity_1e5_m_per_s": 2.79, "resistivity_times_mean_free_path_1e-16_ohm_m2": 15.8, "lowest_plasma_frequency_eV": 2.7, "highest_plasma_frequency_eV": 3.44, "resistivity_times_mean_free_path_along_best_axis_1e-16_ohm_m2": 12.3, "resistivity_times_mean_free_path_along_worst_axis_1e-16_ohm_m2": 22.7}, "ground_state": {"method": "r²SCAN", "program": "dft", "energy_above_hull_meV_per_atom": 87, "magnetic_order": "antiferromagnetic"}, "notes_on_the_results": {"notes": ["The plasma frequency is 3.44 eV at 9° from a, 3.29 at 16° from b and 2.70 at 15° from the normal to the ab plane, with a root mean square of 3.16. On their own k-mesh, these sums have 0.80 states per eV and atom at the Fermi level.", "The resistivity times λ is 12.3 × 10⁻¹⁶ Ω m² at 14° from a, 15.4 at 11° from [110] and 22.7 at 11° from the normal to the ab plane, with a harmonic mean of 15.8.", "The remaining notes are on the crystal's structure and ground state.", "Only some starts reach its moments, and DFT often gives such a metal moments that the real one lacks, so this one's may not be real."]}, "run_times": {"this_property": ["r²SCAN single point with band energies, 36 runs (12 atoms, 504 k-points, spin-polarised): from 57 s (bands at 477 k-points) to 4.4 min (bands at 636 k-points) on 16 vCPUs, summing to 58 min.", "BoltzTraP2, band interpolation and Boltzmann transport, 3 runs (12 atoms): from 7 s (16 bands, 190 irreducible k-points) to 12 s (14 bands, 1,430 irreducible k-points) on 4 vCPUs (AMD EPYC), summing to 27 s.", "BoltzTraP2, band interpolation and Boltzmann transport, 2 runs (12 atoms, 16 bands): 50 s (4,401 irreducible k-points) and 8.4 min (12,718 irreducible k-points) on 32 vCPUs.", "Together these used 20 vCPU-hours."]}}